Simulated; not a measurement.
{"material": "amorphous Fe₇₄P₂₁Ga₅", "nominal_atomic_percent": {"Fe": 74.0, "Ga": 5.0, "P": 21.0}, "how_its_cells_were_made": "The learned potential PET-OMat-S 1.0 cooled 4 melts of about 100 atoms (starting temperature 1500 to 1600 K) at 16 to 18 K/ps, with its pressure corrected to DFT's, to 45% of their starting temperature, and then to 300 K in a few ps. VASP, in r²SCAN at one k-point, with collinear spin from a ferromagnetic start, then relaxed each glass's atoms and volume at 0 K. So fast a quench leaves more disorder than a real glass has, and the composition may really crystallise or unmix.", "cell": "Number 3 of 4. One cell's values scatter about the glass's.", "atoms_in_the_cell": {"Fe": 74, "Ga": 5, "P": 21}, "structure": {"method": "A learned potential's quench, relaxed in r²SCAN by VASP.", "cubic_cell_side_angstrom": 10.598, "positions_angstrom": {"Fe": [[7.87, 4.48, 9.5], [2.91, 2.46, 0.61], [5.35, 8.61, 10.25], [9.14, 10.0, 6.72], [1.34, 4.62, 5.32], [10.59, 0.64, 5.26], [5.08, 0.65, 9.6], [7.9, 3.67, 3.83], [10.19, 4.3, 7.6], [4.99, 3.38, 3.37], [2.88, 8.67, 6.95], [9.46, 1.62, 3.41], [3.58, 0.72, 7.09], [10.12, 6.78, 1.81], [10.51, 6.86, 4.2], [4.45, 9.19, 5.28], [7.24, 2.32, 8.62], [2.41, 10.54, 5.08], [5.16, 1.16, 5.23], [3.17, 7.03, 0.01], [6.65, 3.87, 1.49], [1.37, 5.14, 0.82], [9.61, 6.35, 9.73], [9.6, 0.41, 1.18], [1.37, 0.89, 2.51], [1.33, 8.45, 8.85], [5.34, 9.18, 7.87], [7.03, 7.86, 1.48], [5.96, 7.25, 6.56], [9.48, 8.69, 0.19], [5.39, 3.29, 10.04], [2.38, 7.56, 4.62], [0.26, 6.5, 6.73], [9.75, 3.07, 5.47], [6.72, 5.56, 5.1], [7.85, 10.44, 8.75], [1.31, 2.25, 6.57], [2.71, 4.09, 7.44], [8.56, 7.64, 5.47], [5.7, 10.25, 1.59], [7.08, 1.42, 0.35], [0.31, 2.82, 1.46], [4.59, 4.99, 6.15], [10.3, 10.5, 9.29], [9.22, 4.53, 1.14], [6.52, 8.08, 3.87], [7.94, 10.08, 2.57], [5.48, 5.97, 10.55], [9.72, 8.22, 8.16], [10.59, 9.48, 3.04], [2.28, 3.47, 2.81], [3.57, 5.27, 3.95], [1.96, 7.59, 2.15], [5.82, 5.84, 2.69], [5.94, 5.08, 8.2], [8.19, 5.94, 3.14], [2.37, 0.43, 9.28], [1.04, 10.53, 7.34], [1.15, 9.47, 0.76], [4.18, 6.91, 8.39], [8.26, 6.15, 7.41], [7.31, 7.39, 9.5], [3.45, 10.22, 0.9], [6.71, 1.66, 3.13], [3.87, 0.99, 3.1], [3.41, 4.62, 9.65], [7.72, 1.64, 5.91], [6.85, 9.78, 5.85], [10.31, 4.35, 3.3], [1.33, 5.8, 8.86], [7.79, 3.88, 6.8], [5.1, 2.83, 7.39], [1.16, 2.67, 9.06], [9.31, 2.22, 10.03]], "Ga": [[3.94, 4.73, 1.43], [4.55, 7.93, 1.88], [9.62, 1.72, 7.6], [3.34, 2.81, 5.21], [0.46, 8.78, 5.71]], "P": [[0.89, 7.31, 0.11], [7.63, 5.91, 0.77], [2.49, 9.57, 3.0], [3.48, 9.16, 9.21], [3.45, 2.4, 8.88], [10.43, 4.23, 9.93], [8.51, 2.52, 1.67], [6.02, 0.7, 7.34], [9.16, 5.26, 5.33], [6.12, 3.23, 5.32], [2.54, 6.3, 6.78], [5.81, 10.24, 3.78], [5.06, 1.9, 1.32], [1.52, 5.68, 3.12], [0.92, 2.39, 4.21], [8.54, 10.59, 4.61], [0.98, 1.08, 0.22], [4.77, 6.97, 4.65], [8.75, 8.08, 3.13], [7.42, 9.73, 0.26], [7.6, 8.44, 7.48]]}}, "density": {"method": "The volume that VASP's r²SCAN gave after the learned potential's quench.", "known_error": "Against 31 measured amorphous metals it was 3% high on average, and its root-mean-square error in a change was 9%.", "g_per_cm3": 7.16}}